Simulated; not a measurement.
{"material": "amorphous SiO₂/largely crystalline HfO₂ with an oxide layer of Ho, at 10.9×10¹⁴ cations/cm²", "family": "thinner and thicker dipole layers between amorphous silica and largely crystalline hafnia", "design": {"dopant": "Ho", "codopant": null, "share": 50, "cations": 12}, "added_cations_1e14_per_cm2": {"Ho": 10.88}, "method": "Learned potentials made this structure. NEP89 quenched the two films, and PET-MAD relaxed them, and then, with every mass set to 25 u, melted the middle of the stack at 5000 K, held it at 3200 K for 4.5 ps, cooled it to 1400 K in 9 ps and then to 100 K, and relaxed it. r²SCAN in our DFT code at 500 eV (PAW, Γ point, dipole correction) then relaxed it for up to 12 steps, towards 0.12 eV/Å. Atoms tagged 0 stayed where the potentials put them, and those tagged 2 moved as one body. The undoped stacks' and crystalline oxides' values were calculated beforehand in our DFT code, with the same PAW files. A threshold shift is the vacuum step of a blank, which is the same stack with a layer of HfO₂, less this stack's. The learned potential is poor for open 4f shells, so it melted Y in place of Ho, and only the DFT relaxation tells the two apart. There Ho is trivalent, with its 4f electrons held in the core, so their levels are left out of the gap. The blank's layer has as many cations as this one. What HSE06 adds to the blank is taken from a blank with eight. No cell was tested for whether bonds still join the silica to the hafnia.", "check_against_measurements": "At this dose the method failed its check. With La, Al and Y, mean shifts from the blank were 0.37 V off, where predicting no shift gives 0.29, though the three came out in the measured order. From the stack with no layer, which wasn't the check's zero, they were 0.20 V off. The measured values were interpolated or scaled from other doses, and the other elements and quantities are unchecked at this one. No measured shift was compared for Ho.", "limits": "There is no silicon channel, gate metal or fixed charge, and the layer was put at the interface by hand. The potentials have no explicit long-range electrostatics. PET-MAD's energies favour large dipoles more than r²SCAN's do, so it probably exaggerates differences between layers. The slab's free faces can set its gap. The melt's height is fixed by an assumed volume for each oxide, which the added thickness mostly repeats.", "note": "This is one small glass. Its step scatters from glass to glass by 0.6 to 1.2 V, depending on the layer, so only the mean of many is a prediction. A state's shares are as our DFT code divides it among the atoms, and another division would give other shares.", "caution": "Some of these results are doubtful; see the notes after them.", "zero_of_the_shifts": "The blank only adds HfO₂ to HfO₂, which should shift nothing, yet its vacuum step lies 0.41 ± 0.05 V from that of the stack with no layer, for an unknown cause. So the zero of these shifts is unsure by about that much, and those from the blank were mostly more negative than the measured ones.", "threshold_shift_of_all_cells_V": {"mean": -0.715, "standard_error": 0.075, "cells": 128, "mean_from_the_stack_with_no_layer": -0.305}, "r2SCAN": {"vacuum_step_hafnia_less_silica_eV": -0.827, "slab_gap_eV": 4.142, "highest_filled_state_shares": {"O": 0.94, "Si": 0.02, "Hf": 0.01, "Ho": 0.03}, "lowest_empty_state_shares": {"O": 0.39, "Si": 0.0, "Hf": 0.61, "Ho": 0.0}, "threshold_shift_V": -0.631, "largest_force_left_eV_per_angstrom": 0.102, "dopants": {"Ho": {"effective_coordination_number": 5.51, "oxygen_bond_angstrom": 2.255, "share_of_its_oxygens_on_Si": 0.42, "share_of_its_oxygens_on_Hf": 0.58}}, "Si_O_Si_bridges": 40, "oxygens_on_one_Si": 16, "O_O_bonds": 0}, "structure_from_the_learned_potentials": {"cell_angstrom": [10.5, 10.5, 31.0], "elements": "O O O O O O O O O Si O O Si Si O Si Si Si O O O O O O O Si O O O O O Si O O O O O O O O O O Si Si Si O Si O O O Si O O O Si Si O O Si Si Si O Si O Si Si O O Si O Si Si O Hf O O O O O O O Hf Hf O O O Hf Hf O Hf O O O Hf Hf O Hf O O O Hf O O O O O O Hf O O O O Hf O O Hf O Hf Hf O O O O Hf O Hf O O O O O Hf O Hf Hf O Hf Hf O Hf O Hf O O O Ho O O O Ho Ho O O O Ho O O O Ho Ho O O O O Ho Ho Ho Ho O O Ho Ho O O", "tags": "100100010010101110101101110110001101111000110010000000101110111110110000222121121221112121122211111112121211212221111122122112111222221221222122111111111111111111111111111111", "positions_angstrom": [[4.21, 2.945, 9.578], [7.977, 2.748, 7.123], [0.426, 9.484, 7.705], [0.067, 2.333, 12.825], [2.584, 2.646, 5.995], [4.185, 0.449, 6.456], [9.515, 9.741, 5.518], [1.665, 5.719, 10.169], [2.039, 4.202, 8.021], [7.746, 1.691, 8.318], [1.096, 0.054, 15.776], [6.371, 1.012, 7.861], [3.094, 1.616, 9.532], [0.568, 9.525, 6.078], [9.161, 7.288, 14.921], [5.099, 4.462, 9.618], [1.373, 6.565, 11.544], [9.56, 9.828, 8.493], [6.43, 10.356, 10.562], [1.297, 8.131, 5.581], [8.643, 6.089, 10.368], [3.914, 0.325, 10.04], [8.597, 4.931, 5.881], [9.152, 8.695, 12.614], [7.343, 2.195, 9.807], [8.933, 2.541, 12.715], [0.085, 3.268, 6.493], [7.996, 6.27, 12.8], [4.796, 8.321, 10.838], [8.351, 9.051, 7.737], [9.152, 0.88, 8.323], [5.559, 10.349, 7.114], [2.463, 1.813, 13.305], [2.673, 6.629, 12.455], [2.138, 6.81, 7.757], [2.078, 2.017, 10.792], [9.592, 9.512, 10.067], [5.826, 1.94, 12.147], [10.289, 5.945, 17.497], [9.245, 4.48, 8.465], [2.243, 1.184, 8.147], [7.773, 6.522, 7.832], [9.024, 5.483, 11.834], [3.833, 4.715, 15.119], [9.147, 3.828, 6.957], [1.614, 5.299, 5.698], [1.316, 1.452, 12.223], [8.038, 7.598, 5.496], [1.598, 0.23, 5.745], [6.657, 4.666, 9.092], [1.607, 3.85, 6.503], [4.051, 5.562, 9.015], [10.165, 6.702, 6.861], [6.602, 9.758, 5.974], [6.928, 1.296, 11.127], [1.216, 6.734, 6.422], [1.871, 9.361, 18.025], [4.346, 4.853, 13.583], [5.08, 9.629, 9.969], [2.69, 1.112, 6.578], [8.257, 7.69, 13.634], [0.818, 8.029, 11.192], [10.258, 9.204, 11.52], [6.708, 8.136, 13.938], [1.002, 9.188, 16.61], [8.066, 5.465, 9.013], [5.108, 4.798, 11.19], [0.7, 10.476, 11.966], [8.619, 6.443, 6.459], [5.19, 9.317, 8.346], [2.451, 5.576, 8.769], [8.099, 9.102, 6.125], [5.742, 3.931, 23.687], [4.272, 7.432, 25.074], [2.977, 2.185, 25.45], [1.769, 5.677, 21.83], [5.419, 9.181, 25.5], [7.403, 8.857, 17.671], [9.983, 0.258, 19.451], [8.272, 3.933, 23.497], [4.263, 5.421, 21.488], [6.859, 5.681, 23.978], [1.608, 2.184, 23.975], [1.88, 2.178, 21.946], [7.121, 5.742, 21.922], [1.992, 2.112, 17.593], [1.609, 9.183, 23.972], [8.459, 3.875, 21.237], [0.17, 2.181, 25.501], [3.165, 0.665, 21.402], [4.87, 7.754, 20.658], [2.978, 9.186, 25.447], [2.976, 5.687, 25.448], [4.272, 0.431, 25.077], [5.841, 5.897, 20.337], [7.36, 2.938, 16.895], [2.888, 3.899, 21.412], [7.373, 0.616, 19.587], [6.75, 3.989, 19.917], [4.274, 5.965, 16.079], [5.884, 2.021, 20.076], [3.022, 7.433, 23.49], [7.544, 0.202, 15.688], [5.417, 5.681, 25.5], [4.328, 2.445, 21.31], [8.227, 5.684, 25.454], [7.167, 2.126, 21.811], [9.007, 4.032, 17.232], [0.492, 3.934, 23.688], [7.28, 9.189, 21.689], [0.493, 7.434, 23.687], [0.171, 9.183, 25.5], [9.523, 7.433, 25.08], [4.733, 3.437, 15.639], [9.889, 9.243, 21.537], [8.712, 7.316, 17.867], [9.538, 5.631, 21.338], [0.833, 9.259, 19.925], [4.271, 3.931, 25.078], [8.272, 0.433, 23.495], [1.76, 3.809, 19.761], [8.228, 2.185, 25.455], [8.274, 7.432, 23.496], [0.608, 2.16, 19.121], [9.959, 8.926, 17.131], [6.86, 2.183, 23.98], [2.197, 9.184, 21.642], [9.664, 2.224, 21.193], [1.919, 0.636, 19.877], [3.022, 0.433, 23.491], [5.744, 0.433, 23.688], [9.525, 0.432, 25.078], [0.494, 0.433, 23.684], [1.607, 5.685, 23.974], [3.132, 7.231, 21.408], [5.419, 2.182, 25.504], [6.86, 9.183, 23.977], [8.671, 0.456, 21.274], [5.746, 7.432, 23.687], [9.522, 3.932, 25.081], [8.228, 9.185, 25.453], [8.626, 7.518, 21.386], [3.02, 3.933, 23.493], [0.169, 5.683, 25.502], [8.355, 1.232, 11.913], [4.052, 3.095, 12.262], [7.64, 5.63, 17.387], [4.686, 8.935, 17.752], [4.975, 2.377, 18.379], [3.651, 0.649, 17.673], [5.677, 4.331, 17.429], [4.665, 5.765, 18.728], [2.229, 4.441, 15.212], [1.682, 7.786, 16.053], [6.138, 9.14, 19.539], [4.679, 0.234, 20.104], [0.085, 5.806, 12.308], [8.171, 2.702, 14.08], [8.665, 0.297, 17.484], [0.492, 5.632, 19.723], [10.134, 4.045, 15.606], [9.962, 2.104, 17.412], [9.572, 3.888, 19.255], [4.813, 0.459, 15.84], [3.332, 7.306, 17.677], [6.441, 1.952, 15.119], [0.469, 6.021, 15.267], [1.111, 2.331, 15.588], [8.782, 3.901, 11.805], [7.413, 7.187, 19.714], [4.843, 6.729, 12.307], [6.056, 9.198, 15.867], [9.878, 7.682, 19.582], [2.074, 7.327, 19.685]]}, "structure_after_r2SCAN": {"cell_angstrom": [10.5, 10.5, 31.0], "elements": "O O O O O O O O O Si O O Si Si O Si Si Si O O O O O O O Si O O O O O Si O O O O O O O O O O Si Si Si O Si O O O Si O O O Si Si O O Si Si Si O Si O Si Si O O Si O Si Si O Hf O O O O O O O Hf Hf O O O Hf Hf O Hf O O O Hf Hf O Hf O O O Hf O O O O O O Hf O O O O Hf O O Hf O Hf Hf O O O O Hf O Hf O O O O O Hf O Hf Hf O Hf Hf O Hf O Hf O O O Ho O O O Ho Ho O O O Ho O O O Ho Ho O O O O Ho Ho Ho Ho O O Ho Ho O O", "tags": "100100010010101110101101110110001101111000110010000000101110111110110000222121121221112121122211111112121211212221111122122112111222221221222122111111111111111111111111111111", "positions_angstrom": [[4.234, 2.946, 9.585], [7.977, 2.748, 7.123], [0.426, 9.484, 7.705], [0.191, 2.253, 12.781], [2.584, 2.646, 5.995], [4.185, 0.449, 6.456], [9.515, 9.741, 5.518], [1.719, 5.672, 10.19], [2.039, 4.202, 8.021], [7.746, 1.691, 8.318], [1.259, 0.077, 15.255], [6.371, 1.012, 7.861], [3.125, 1.603, 9.504], [0.568, 9.525, 6.078], [9.179, 7.271, 14.929], [5.11, 4.481, 9.596], [1.461, 6.595, 11.508], [9.56, 9.828, 8.493], [6.487, 10.324, 10.548], [1.297, 8.131, 5.581], [8.68, 6.117, 10.351], [3.975, 0.343, 10.041], [8.597, 4.931, 5.881], [9.277, 8.553, 12.564], [7.338, 2.194, 9.804], [9.092, 2.555, 12.542], [0.085, 3.268, 6.493], [8.181, 6.07, 12.832], [4.814, 8.312, 10.839], [8.351, 9.051, 7.737], [9.152, 0.88, 8.323], [5.559, 10.349, 7.114], [2.6, 1.775, 13.188], [2.703, 6.72, 12.482], [2.138, 6.81, 7.757], [2.094, 1.986, 10.729], [9.594, 9.504, 10.061], [5.959, 1.877, 12.19], [10.635, 5.926, 17.015], [9.245, 4.48, 8.465], [2.243, 1.184, 8.147], [7.773, 6.522, 7.832], [9.172, 5.423, 11.749], [4.008, 4.707, 14.898], [9.147, 3.828, 6.957], [1.614, 5.299, 5.698], [1.416, 1.374, 12.158], [8.038, 7.598, 5.496], [1.598, 0.23, 5.745], [6.657, 4.666, 9.092], [1.607, 3.85, 6.503], [4.051, 5.562, 9.015], [10.165, 6.702, 6.861], [6.602, 9.758, 5.974], [7.017, 1.251, 11.115], [1.216, 6.734, 6.422], [2.265, 9.405, 17.467], [4.269, 4.768, 13.311], [5.115, 9.615, 9.971], [2.69, 1.112, 6.578], [8.351, 7.552, 13.551], [0.884, 8.008, 11.036], [10.328, 9.153, 11.463], [6.779, 7.991, 13.688], [1.323, 9.222, 16.101], [8.066, 5.465, 9.013], [5.18, 4.813, 11.149], [0.79, 10.402, 11.92], [8.619, 6.443, 6.459], [5.19, 9.317, 8.346], [2.451, 5.576, 8.769], [8.099, 9.102, 6.125], [6.271, 3.939, 23.148], [4.801, 7.44, 24.535], [3.506, 2.192, 24.91], [2.241, 5.682, 21.287], [5.948, 9.189, 24.961], [7.76, 8.9, 17.184], [10.395, 0.254, 18.94], [8.801, 3.941, 22.958], [4.724, 5.429, 20.962], [7.388, 5.689, 23.439], [2.137, 2.192, 23.435], [2.352, 2.192, 21.406], [7.612, 5.74, 21.375], [2.33, 2.045, 17.145], [2.138, 9.191, 23.433], [8.911, 3.911, 20.692], [0.699, 2.189, 24.962], [3.618, 0.672, 20.878], [5.348, 7.795, 20.228], [3.507, 9.194, 24.908], [3.505, 5.695, 24.909], [4.801, 0.439, 24.538], [6.29, 5.941, 19.827], [7.653, 2.895, 16.547], [3.35, 3.912, 20.868], [7.798, 0.627, 19.044], [7.152, 4.018, 19.388], [4.57, 6.047, 15.622], [6.327, 2.047, 19.554], [3.551, 7.441, 22.951], [7.821, 0.237, 15.226], [5.946, 5.688, 24.961], [4.789, 2.447, 20.806], [8.756, 5.692, 24.914], [7.654, 2.14, 21.268], [9.296, 4.015, 16.778], [1.021, 3.942, 23.149], [7.758, 9.22, 21.15], [1.022, 7.442, 23.148], [0.7, 9.191, 24.961], [10.052, 7.441, 24.541], [4.97, 3.463, 15.336], [10.363, 9.253, 21.022], [9.059, 7.319, 17.262], [10.019, 5.654, 20.816], [1.251, 9.251, 19.416], [4.8, 3.938, 24.539], [8.801, 0.441, 22.956], [2.164, 3.818, 19.25], [8.758, 2.193, 24.916], [8.803, 7.44, 22.956], [0.979, 2.164, 18.68], [10.316, 8.964, 16.696], [7.389, 2.191, 23.441], [2.657, 9.184, 21.126], [10.139, 2.234, 20.644], [2.349, 0.628, 19.372], [3.551, 0.441, 22.952], [6.273, 0.441, 23.149], [10.054, 0.439, 24.539], [1.022, 0.441, 23.145], [2.136, 5.692, 23.435], [3.587, 7.239, 20.875], [5.948, 2.19, 24.965], [7.389, 9.19, 23.438], [9.122, 0.466, 20.732], [6.275, 7.44, 23.148], [10.051, 3.94, 24.542], [8.757, 9.193, 24.914], [9.096, 7.531, 20.826], [3.549, 3.941, 22.954], [0.698, 5.691, 24.963], [8.486, 1.203, 11.821], [4.164, 3.001, 12.117], [7.952, 5.606, 16.94], [5.056, 8.946, 17.341], [5.285, 2.45, 17.951], [4.003, 0.664, 17.348], [6.03, 4.364, 17.033], [5.045, 5.864, 18.256], [2.429, 4.468, 15.157], [1.957, 7.805, 15.541], [6.567, 9.158, 19.056], [5.111, 0.256, 19.562], [0.198, 5.833, 12.295], [8.244, 2.928, 13.796], [9.033, 0.301, 16.982], [0.913, 5.653, 19.185], [10.364, 4.049, 15.126], [10.302, 2.131, 16.974], [9.955, 3.932, 18.784], [5.076, 0.476, 15.479], [3.674, 7.377, 17.192], [6.63, 1.964, 14.797], [0.763, 5.989, 14.867], [1.362, 2.328, 15.242], [9.099, 3.843, 11.517], [7.839, 7.225, 19.188], [4.875, 6.717, 12.309], [6.336, 9.257, 15.499], [10.309, 7.691, 19.047], [2.496, 7.355, 19.154]]}, "notes_on_the_results": {"known_limit": "Where our DFT code holds a lanthanide's 4f shell in the core, it uses pslibrary's PAW files with an added f projector. That projector was set by agreement with VASP, so a repeat in VASP isn't wholly independent. "}, "run_times": ["melt and quench of 2 cells with the learned potential PET-MAD, 64 runs (174 atoms): 2,765 to 5,926 s each on 4 vCPUs (AMD EPYC, Intel Xeon).", "r²SCAN relaxation in our DFT code, 128 runs (174 atoms): 174 to 1,104 s each on 16 vCPUs (AMD EPYC, Intel Xeon).", "HSE06 single point in our DFT code, 4 runs (174 atoms): 585 to 1,023 s each on 16 vCPUs (AMD EPYC, Intel Xeon)."]}